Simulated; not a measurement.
{"formula": "Mn2IrSi", "space_group": "I-4m2", "property": "electric field gradients and quadrupole couplings", "method": {"name": "r²SCAN", "program": "dft", "known_error": "These runs use the DFT code's usual PAW data, as the ground state did."}, "notes": ["The gradients are for atoms at rest. Vzz is the tensor's principal value of largest size. A coupling is the size of eQVzz/h, for the isotope's tabulated quadrupole moment Q (Stone, IAEA, INDC(NDS)-0833, 2021). A site's number counts its element's sites in the structure's order.", "Spin–orbit coupling is left out, which can move the gradients at and beside Ir. In our tests it moved some heavy elements' by next to nothing, and Bi's in Bi₂Se₃ by over half.", "The gradients are those of the magnetic state, whose order, uneven filling of the orbitals or slight distortion can give a site a gradient or an asymmetry that the structure's symmetry forbids. Where it makes a site's atoms differ, the largest is given. An NQR line leaves out the hyperfine field of that order, which would split it.", "The remaining notes are on the crystal's structure and ground state.", "r²SCAN can give a metal moments that are too large, or that the real one lacks, and can choose the wrong order.", "r²SCAN's large moments on Mn made several metals' volumes over 5% too large in our tests."], "caution": "Some of these results are doubtful; see the notes after them.", "structure": {"cell": {"a": 3.867, "c": 7.065}, "sites": [["Mn", "2a", 0, 0, 0], ["Mn", "2c", 0, 0.5, 0.25], ["Ir", "2b", 0, 0, 0.5], ["Si", "2d", 0, 0.5, 0.75]], "relaxed_in": "r²SCAN", "starting_structure": "a calculated one from the Alexandria database"}, "values": {"sites": {"Mn1": {"Vzz_1e21_V_per_m2": 4.25, "asymmetry": 0.0, "isotope": "55Mn", "quadrupole_coupling_size_MHz": 33.9, "highest_NQR_line_MHz": 10.2}, "Mn2": {"Vzz_1e21_V_per_m2": -2.99, "asymmetry": 0.32, "isotope": "55Mn", "quadrupole_coupling_size_MHz": 23.9, "highest_NQR_line_MHz": 7.02}, "Ir": {"Vzz_1e21_V_per_m2": 9.72, "asymmetry": 0.4, "Vzz_axis": "at 50° to its shortest bond (to Si)", "isotope": "191Ir", "quadrupole_coupling_size_MHz": 192, "highest_NQR_line_MHz": 98.4}, "Si": {"Vzz_1e21_V_per_m2": 1.24, "asymmetry": 0.75}}}, "ground_state": {"method": "r²SCAN", "program": "dft", "energy_above_hull_meV_per_atom": 100, "magnetic_order": "antiferromagnetic", "kind_of_order_is_decided_in_this_method": false}, "notes_on_the_results": {"notes": ["By Löwdin's projections in the DFT code, Ir's d orbitals hold 8.17 electrons, and dxy + dx²−y² − (dxz + dyz)/2 − dz² is +0.06, with z along the axis of Vzz. These counts move charge from anions to cations, so they compare only between sites with like neighbours, and to about 0.03 electron. A positive imbalance makes Vzz more positive, but uneven p orbitals, which aren't counted, often outweigh it.", "The gradient at Ir is less sure than the known error says.", "At Mn1, Mn2 and Si, a coarser mesh of k-points may change the gradient by up to a quarter, or by 0.04 × 10²¹ V/m² where it is small.", "The remaining notes are on the crystal's structure and ground state.", "The magnetic order is undecided, since the lowest states are too close to rank with confidence.", "In its magnetic order, a distortion strains the crystal by up to 1.9% and shifts atoms by up to 0.05 Å, which is averaged out in the structure that is given."]}, "run_times": {"this_property": ["r²SCAN single point with electric field gradients (8 atoms, 3,888 k-points, spin-polarised): 2.8 min on 16 vCPUs (Intel Xeon).", "r²SCAN single point with electric field gradients on a coarser k-mesh as a check (8 atoms, 1,944 k-points, spin-polarised): 51 s on 16 vCPUs (Intel Xeon).", "r²SCAN single point (8 atoms, 882 k-points, spin-polarised): 71 s on 16 vCPUs (Intel Xeon).", "Together these used 77 vCPU-minutes."]}}